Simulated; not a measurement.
{"step": "Al(CH3CH(CH2)CH3)2(CH3O)* → Al(CH3CH(CH2)CH3)(CH3O)* + CH3CH(CH2)CH3*", "abbreviations": {"CH3CH(CH2)CH3": "isobutyl, C4H9"}, "face": "D0₂₃-ZrAl₃(110)", "about": "Part of a network of reactions for the thermal atomic layer deposition of ZrAl3 on itself. The slab was cut from the crystal at rev-vdW-DF2's lattice (a = 4.007, c = 17.296 Å), and is 8.6 Å thick, with its lowest 57% of atoms held and Al outermost. In rev-vdW-DF2 it had the lowest surface energy of 26 endings of 5 low-index faces that aren't polar, each in its smallest cell, at chemical potentials midway between those of the film's equilibria with its two neighbouring solids. In rev-vdW-DF2's tests of this slab with Cl, CO and an adatom, a finer k-mesh than the energies' moved an energy of adsorption by up to 0.03 eV (1.9%), a wider cell (where the site was the same) by 0.01 eV (0.7%), and more held layers by 0.05 eV (3.6%), where the percentages are of those energies' mean size. The film is taken to be this form of the crystal, though it may grow in another, or be amorphous.", "method": "Plane-wave PAW DFT in our DFT code. rev-vdW-DF2 made the structures and vibrations, from starts that learned potentials proposed, and r²SCAN+rVV10, optB88-vdW and RPBE are single points on those structures. optB88-vdW is close kin to rev-vdW-DF2, so their agreement shows little, and RPBE has no dispersion, so it binds large fragments too weakly. A star marks what is adsorbed. Each fragment is alone in its cell on a clean face, where a film that grows is crowded and rough. Energies are electronic, with no zero-point energy unless they say so. The slab is Al110Zr30, with its lowest 80 atoms held, in a cell of 2.45 nm² by 27.5 Å, with a dipole correction. Its k-mesh is 2×2 shifted for structures and 2×2 shifted for energies, which are extrapolated from a Gaussian smearing of 0.2 eV. Each energy had a search for lower electronic states. rev-vdW-DF2's also tested for a magnet, and the other methods have spin only where it found one. Wavenumbers are with the slab held still, so by the reduced mass the stretch of a bond to one of its atoms is too low, by up to about half where that atom is much the lighter. Reactants and products are each at their lowest found, and apart, from runs that aren't among those timed here. Free molecules and solids were relaxed in rev-vdW-DF2 too, in cells and meshes of their own, and each method has one cutoff for them and the slab. Atoms count as bonded within 1.22 times the sum of their covalent radii plus 0.1 Å, and hollows of different stacking aren't told apart.", "search": "The learned potential PET-MAD began 18 scans and 40 guesses with the bonds half made, and refined the lowest, which it also tried at 24 other places. Another learned potential climbed from 32 copies of the lowest tops. DFT tried 3 of the lowest paths, and a lower one may exist. Moves between sites and conformers are taken to be faster than the step. One calculator jumped between all these structures, which is the likely cause of any warning on its trajectory's energy.", "known_errors": ["Against 15 barriers of small molecules on Ru, Rh, Ir and NiAl, derived from measurements (three are those of functionals that match molecular beams, one of them RPBE), the mean absolute error was 0.41 eV (46% of the mean size) in rev-vdW-DF2, 0.50 (55%) in r²SCAN+rVV10, 0.35 (39%) in optB88-vdW and 0.16 (18%) in RPBE. On average rev-vdW-DF2 put the 7 from the gas 0.56 eV (77%) too low, the 5 splittings on the surface 0.29 eV (31%) too low and the 3 recombinations 0.28 eV (22%) too high. In rev-vdW-DF2, 29 differences between them of over 0.2 eV (0.87 on average) were 58% off, and 86% had the right sign. So rev-vdW-DF2 missed our pass mark (0.2 eV and 25%, with differences under 50% off and 85% right in sign). RPBE met it. Trends between faces are barely tested. No measured case had a halogen, a precursor or a large ligand, or was on Mo or a silicide.", "In all 26 whole reactions that were checked against tabulated enthalpies (of metal halides, carbonyls and RuO₄), all four methods put the way from the gaseous precursor to the film too far uphill, by a mean 1.6 to 1.9 eV a molecule (47% to 57% of the mean size). Their spread doesn't show this error, and how it's shared among the steps is unknown.", "A random 162 steps were searched again on PET-MAD alone, about three times as hard and from another seed. In rev-vdW-DF2 its top was over 0.1 eV lower (about 14% of a typical barrier) in 24, and that much higher in 11. Only 10 of the lower ones were converged saddles that lead to the products, and those were at most 0.5 eV lower.", "As a test of the program alone, VASP made r²SCAN+rVV10 single points on the same structures for 1099 steps of smaller fragments without spin. Its barriers differed from our DFT code's by a mean 0.004 eV (0.6% of their mean size), and by at most 0.03."], "outcome": "On the lowest proposed path DFT found no saddle, and its start relaxed straight to the products. The top is no stationary point: DFT relaxed it with its reacting coordinates held where PET-MAD's path was highest, and with springs on any other bond within the adsorbate that was about to part.", "top_above_the_reactants_eV": {"rev-vdW-DF2": -0.05, "r²SCAN+rVV10": -0.01, "optB88-vdW": -0.05, "RPBE": -0.01, "range": "0.04 eV, of values near zero (0.04 eV without RPBE)"}, "top_above_the_free_molecule_eV": {"rev-vdW-DF2": -2.25, "r²SCAN+rVV10": -2.43, "optB88-vdW": -2.31, "RPBE": -0.65, "range": "1.78 eV, 93% of their mean size (0.18 eV without RPBE)", "signs": "agree"}, "reaction_energy_eV": {"rev-vdW-DF2": -0.21, "r²SCAN+rVV10": -0.09, "optB88-vdW": -0.19, "RPBE": -0.49, "range": "0.40 eV, 163% of their mean size (0.12 eV without RPBE)", "signs": "agree"}, "rates": {"about": "By transition-state theory, at kT/h over the highest in free energy of the top and the two sides, with no tunnelling, diffusion or count of equivalent paths. Where two fragments meet, a constant is per site, and is to be multiplied by both coverages. The adsorbate's atoms vibrate harmonically on a rigid slab, with imaginary modes and those under 50 cm⁻¹ raised to that, which understates the entropy of what is loosely bound.", "°C": [200, 300, 400], "forward": {"rev-vdW-DF2_zero_point_change_to_the_top_eV": 0.0, "rev-vdW-DF2_prefactor_over_the_top_at_300_°C_per_s": "5.3e+12", "log10_rate_constant_per_s": {"rev-vdW-DF2": [13.0, 13.1, 13.1], "r²SCAN+rVV10": [12.9, 12.9, 12.9], "optB88-vdW": [13.0, 13.1, 13.1], "RPBE": [12.8, 12.8, 12.8], "range": [0.2, 0.3, 0.3], "range_without_RPBE": [0.1, 0.2, 0.2]}}, "backward": {"rev-vdW-DF2_zero_point_change_to_the_top_eV": 0.02, "rev-vdW-DF2_prefactor_over_the_top_at_300_°C_per_s": "2.9e+11", "log10_rate_constant_per_s": {"rev-vdW-DF2": [9.2, 9.7, 10.0], "r²SCAN+rVV10": [10.4, 10.5, 10.7], "optB88-vdW": [9.4, 9.9, 10.2], "RPBE": [6.1, 7.0, 7.7], "range": [4.3, 3.5, 3.0], "range_without_RPBE": [1.2, 0.8, 0.7]}}, "from_the_gas": {"about": "Of an ideal gas that is trapped at every collision, and then either leaves or takes this step, on 15 sites a nm².", "collisions_per_site_and_s_at_10_Pa": [6200.0, 5600.0, 5200.0], "log10_chance_per_collision": {"rev-vdW-DF2": [0.0, 0.0, 0.0], "r²SCAN+rVV10": [0.0, 0.0, 0.0], "optB88-vdW": [0.0, 0.0, 0.0], "RPBE": [-0.7, -1.7, -2.4], "range": [0.7, 1.7, 2.4], "range_without_RPBE": [0.0, 0.0, 0.0]}}}, "in_rev-vdW-DF2": {"apart": {"Al(CH3CH(CH2)CH3)2(CH3O)*": "Al to 2 Al and 1 Zr; C to 1 Al; O to 1 Al", "Al(CH3CH(CH2)CH3)(CH3O)*": "Al to 4 Al and 1 Zr; O to 1 Al", "CH3CH(CH2)CH3*": "C to 1 Al"}, "along_the_path": {"top": {"eV_against_the_top_on_the_structures_mesh": 0.0, "parting_Al1–C15_Å": 2.47, "bonded": "Al to 3 Al and 1 Zr; C to 1 Al; O to 1 Al"}, "after": {"eV_against_the_top_on_the_structures_mesh": -0.21, "parting_Al1–C15_Å": 3.42, "bonded": "Al to 3 Al and 1 Zr; C to 1 Al; O to 1 Al"}}, "at_the_top": {"bonds_to_the_slab_Å": {"Al1–Al(s)": [2.69, 2.93, 3.12], "Al1–Zr(s)": [2.93], "C15–Al(s)": [2.15], "O32–Al(s)": [1.9]}, "own_bonds_Å": {"Al1–C2": 2.0, "C2–C5": 1.54, "C5–C7": 1.53, "C5–C11": 1.53, "Al1–C15": 2.47, "C15–C18": 1.55, "C18–C20": 1.53, "C18–C24": 1.53, "Al1–O32": 1.88, "C28–O32": 1.44}, "bader_charge_e": -1.08, "bader_charges_e": {"Al1": 1.43, "C2": -0.65, "C5": 0.07, "C7": 0.01, "C11": 0.02, "C15": -0.78, "C18": 0.08, "C20": 0.01, "C24": 0.03, "C28": 0.46, "O32": -1.47}, "work_function_eV": {"clean": 4.21, "with_it": 3.92}, "d_band_centre_of_the_bonded_atoms_when_clean_eV": 1.24, "largest_move_of_a_slab_atom_Å": 0.21, "wavenumbers_cm-1": "79i 34 43 50 58 64 76 97 107 118 136 147 150 165 189 200 210 238 246 248 277 293 339 370 374 389 394 414 470 493 576 619 641 796 802 890 899 918 928 937 943 979 986 997 1043 1051 1128 1143 1144 1151 1157 1160 1180 1192 1293 1300 1301 1307 1340 1343 1360 1361 1372 1382 1416 1422 1427 1432 1434 1437 1443 1443 1446 1449 1452 2810 2839 2871 2895 2908 2909 2919 2919 2926 2930 2942 2964 2964 2985 2989 2991 2993 2994 2997 3005 3021", "structure_Å": "Al1 0.00 0.00 1.42; C2 1.18 -0.63 2.91; H3 2.06 0.03 2.89; H4 0.71 -0.46 3.90; C5 1.67 -2.09 2.83; H6 2.03 -2.27 1.80; C7 0.54 -3.09 3.11; H8 0.89 -4.13 3.02; H9 -0.31 -2.97 2.41; H10 0.15 -2.94 4.13; C11 2.86 -2.34 3.76; H12 3.69 -1.67 3.52; H13 2.57 -2.17 4.81; H14 3.22 -3.38 3.67; C15 0.02 2.29 2.35; H16 1.01 2.03 2.75; H17 0.10 3.39 2.22; C18 -1.06 2.08 3.44; H19 -1.10 1.01 3.70; C20 -2.45 2.50 2.99; H21 -3.19 2.36 3.79; H22 -2.79 1.94 2.11; H23 -2.46 3.58 2.73; C24 -0.65 2.83 4.71; H25 0.34 2.49 5.07; H26 -1.38 2.68 5.52; H27 -0.58 3.91 4.51; C28 -2.49 -1.11 2.79; H29 -3.32 -0.41 2.95; H30 -1.83 -1.13 3.67; H31 -2.89 -2.12 2.63; O32 -1.73 -0.71 1.63; Zr(s) 0.25 -0.04 -1.50; Al(s) 0.07 2.40 0.20; Al(s) 2.57 1.00 -0.04; Al(s) -2.19 -1.15 -0.16"}}, "notes": ["Whatever has over nine atoms other than H is in a wider cell than the rest. Each energy is taken against its own cell's clean slab.", "Another path has a saddle in rev-vdW-DF2, at +0.40 eV from this top.", "No barrier was sought between the gas and its adsorbed state.", "In rev-vdW-DF2, optB88-vdW the top lies below the reactants or the products, so the barrier is only the rise to the higher of those."], "run_times": ["a search for a fragment's poses with the learned potential PET-MAD (172 atoms): 1,756 s on 16 vCPUs (AMD EPYC).", "a search for a step's saddles with the learned potential PET-MAD (172 atoms): 2,656 s on 16 vCPUs (AMD EPYC).", "rev-vdW-DF2 search for a saddle and its ends in our DFT code, with the learned potential PET-MAD choosing the steps (172 atoms): 2,953 s on 16 vCPUs (Intel Xeon).", "rev-vdW-DF2 relaxation of a slab in our DFT code (140 atoms): 65 s on 16 vCPUs (AMD EPYC).", "rev-vdW-DF2 single point on a slab in our DFT code, with a search for lower electronic states, 3 runs (140 to 172 atoms): 54 to 431 s each on 16 vCPUs (AMD EPYC, Intel Xeon).", "r²SCAN+rVV10 single point on a slab in our DFT code, with a search for lower electronic states, 2 runs (140 to 172 atoms): 215 to 318 s each on 16 vCPUs (AMD EPYC, Intel Xeon).", "optB88-vdW single point on a slab in our DFT code, with a search for lower electronic states, 2 runs (140 to 172 atoms): 59 to 87 s each on 16 vCPUs (AMD EPYC, Intel Xeon).", "RPBE single point on a slab in our DFT code, with a search for lower electronic states, 2 runs (140 to 172 atoms): 33 to 49 s each on 16 vCPUs (AMD EPYC).", "searches for saddles and their ends with a learned potential, and not DFT (172 atoms): 22 s on one shared H100.", "rev-vdW-DF2 force constants of an adsorbate by finite differences in our DFT code, 6 runs (172 atoms): 904 to 3,110 s each on 16 vCPUs (AMD EPYC, Intel Xeon)."]}